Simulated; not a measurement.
{"formula": "Ni3Sn2S2", "space_group": "R-3m", "property": "surface energy and work function", "of": {"face": "(0 1 -1 2)", "terminations": ["NiSn2, with S at 1.70 Å beneath it as cut", "S, with 2 Ni at 0.23 Å beneath it as cut"]}, "method": {"name": "r²SCAN on a slab", "program": "dft", "known_error": "In our r²SCAN tests, work functions were 0.2 eV too low on average and up to 0.7 (37 faces of 16 crystals), and five elements' mean surface energies within 21% of measurement; compounds' are untested."}, "notes": ["The slab has no spin, so any moment that Ni would take up at the face is left out.", "The surface stress is rough: in our test on one face of a metal, it went from 0.8 to 1.9 N/m with the mesh and the thickness.", "The cut breaks 13.5 Ni–Sn (2.69 to 2.75 Å), 6.7 Ni–Ni (2.75 Å), 3.4 Ni–S (2.17 Å) and 3.4 Sn–S (2.88 Å) bonds per nm², besides 10.1 Sn–S (3.25 Å) contacts, for the two new faces together.", "The slab's two sides differ, so its energy and stress are their means, and any pair of numbers is in the order of the terminations.", "The slab is bare and stoichiometric. A learned potential (PET-OMat) chose its cut and starting positions, from which r²SCAN relaxed it, with its middle held. A reconstruction may have been missed, and no other thickness was tried.", "The values leave out spin–orbit coupling."], "values": {"mean_surface_energy_J_per_m2": 0.79, "work_function_eV": [4.18, 5.35], "mean_tensile_surface_stress_averaged_over_directions_N_per_m": 1.4, "outer_atoms_move_out_from_slab_middle_A": [{"Sn": -0.03, "Ni": -0.15}, {"S": 0.0}]}, "structure": {"cell": {"a": 5.503, "c": 13.048}, "sites": [["Ni", "9d", 0.5, 0, 0.5], ["Sn", "3a", 0, 0, 0], ["Sn", "3b", 0, 0, 0.5], ["S", "6c", 0, 0, 0.2794]], "relaxed_in": "r²SCAN", "starting_structure": "a measured one from the Crystallography Open Database", "slab": {"atoms": 28, "thickness_A": 15.4, "surface_cell": {"a": 5.39, "b": 5.5, "gamma": 90.0}}}, "ground_state": {"method": "r²SCAN", "program": "dft", "energy_above_hull_meV_per_atom": 1, "magnetic_order": "none"}, "run_times": {"this_property": ["The learned potential PET-OMat, first guess at the structure, which DFT may not use (7 atoms): 9 s on 4 vCPUs (Intel Xeon).", "The learned potential PET-OMat, screening and relaxations of candidate slabs, 3 runs (at most 112 atoms): from 54 s (1 face) to 3.4 min (12 faces) on 16 vCPUs, summing to 5.2 min.", "r²SCAN relaxation in a fixed cell, 2 runs (cell with vacuum, 5 steps): 4 s (28 atoms, 49 k-points) and 6 s (56 atoms, 28 k-points) on one H100 GPU.", "r²SCAN relaxation in a fixed cell, 2 runs (cell with vacuum): 53 s (28 atoms, 49 k-points, 5 steps) and 85 s (56 atoms, 28 k-points, 6 steps) on 16 vCPUs (Intel Xeon).", "r²SCAN single point, 4 runs: from 48 s (7 atoms, 1,500 k-points) to 5.7 min (14 atoms, 900 k-points) on 4 vCPUs, summing to 13 min.", "r²SCAN single point, 4 runs: from 37 s (14 atoms, 900 k-points) to 1.9 min (56 atoms, 60 k-points, cell with vacuum) on 16 vCPUs, summing to 5.0 min.", "Together these used 4.2 vCPU-hours and 10 s of an H100.", "These runs were for 4 cuts of its faces together."]}}